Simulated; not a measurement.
{"formula": "BiSb3Te6", "space_group": "R-3m", "property": "point defect", "of": {"defect": "Tb on Bi's site"}, "method": {"name": "HSE06 supercell at one k-point, with the atoms held where r²SCAN+rVV10 left them after a search in PBEsol, and corrected for its size, with the 4f electrons of Tb held in the core, as many as Tb³⁺ has", "program": "VASP 6.6.1, with our DFT code for the band gap and the permittivities, and pydefect 0.10.1 for the correction", "known_error": "This sort of defect wasn't checked systematically, but donors' levels deeper than 0.1 eV were 0.3 eV from measured ones on average, and anion vacancies' 0.5 eV; any level at which the 4f shell of Tb gains or loses an electron is missing, and so is any charge that needs one."}, "notes": ["The 4f electrons of Tb are held in the core, so any band edge, level or trapping that they would bring is left out.", "An electron that might trap itself beside it wasn't sought. Only the nearest neighbours are listed, so longer bonds may be left out.", "The remaining notes are on the crystal's structure and ground state.", "The ground state's band edges weren't searched for again with spin–orbit coupling, so its gap with that may be too wide. The ground state's two gaps alone don't show whether spin–orbit coupling has inverted the bands.", "Without spin–orbit coupling, the gap in r²SCAN+rVV10 of a compound of Pb, Bi or Po can be far wider than the real one, as it is in PbTe and Bi₂Te₃.", "With spin–orbit coupling a gap in r²SCAN+rVV10 is usually too narrow, unless the bands are inverted, so it needn't be nearer the real one than the gap without."], "caution": "Some of these results are doubtful; see the notes after them.", "structure": {"cell": {"a": 8.628, "c": 31.106}, "sites": [["Bi", "6c", 0, 0, 0.3984], ["Sb", "18h", 0.1659, 0.8341, 0.9363], ["Te", "3a", 0, 0, 0], ["Te", "6c", 0, 0, 0.2162], ["Te", "9e", 0.5, 0, 0], ["Te", "18h", 0.1621, 0.8379, 0.1192]], "relaxed_in": "r²SCAN+rVV10", "starting_structure": "an ordered model of a disordered alloy, made by putting other elements into a structure from the Materials Project or the Crystallography Open Database and relaxing it with the learned potential PET-OMat"}, "values": {"host_band_gap_eV": 0.52, "stable_charges": [0], "transition_levels": []}, "ground_state": {"method": "r²SCAN+rVV10", "program": "our DFT code", "energy_above_hull_meV_per_atom": 0, "magnetic_order": "none"}, "notes_on_the_results": {"notes": ["Charges from +2 to −2 were calculated, in a supercell of 60 atoms whose images lie 11.5 Å apart. There, at one mean-value k-point, away from Γ, VASP relaxed 13 defect structures with PBEsol, and then, with r²SCAN+rVV10, the best at each charge that the defect held. A relaxation stops, often at its first step in the second functional, once it is predicted to gain under 4 meV more in the first or 8 meV in the second, and that gain is counted. One that runs out of steps may have up to 50 meV left. The size correction (after Kumagai and Oba) uses a static permittivity of 26 to 154 by axis, from our DFT code's perturbation theory with r²SCAN. That functional gives this crystal a direct gap of only 0.39 eV, so the permittivity is a rough one, from a coarse k-mesh that avoids the points of high symmetry.", "VASP then ran HSE06 on one of the defect's structures and on the perfect cell, with the atoms held. Those are the states that were stable in r²SCAN or might become so, and the hybrid hasn't tested any other charge. The valence-band top is the perfect cell's highest level, moved by r²SCAN's step from its k-point to the true top, and the gap of 0.5 eV is HSE06's by our DFT code. These values leave out spin–orbit coupling, which narrows the ground state's gap by 0.20 eV.", "The defect is neutral at every Fermi level, with no level found in the gap. No positive state was found to be stable in the gap. No negative state was found to be stable in the gap.", "Counting from the valence-band top, the study from r²SCAN+rVV10's energies, in the same gap, has no level in the gap.", "At a charge of 0, it has 6 Te at 3.08 Å, where Bi had 6 Te at 3.06 to 3.21 Å."]}, "run_times": {"this_property": ["Our DFT code, r²SCAN single point (20 atoms, 16 k-points): 11 s on 4 vCPUs (AMD EPYC).", "Our DFT code, r²SCAN single point (20 atoms, 108 k-points): 8 s on 16 vCPUs (AMD EPYC).", "Our DFT code, r²SCAN single point with band energies, 3 runs (20 atoms, 49 k-points): from 10 s (bands at 14 k-points) to 16 s (bands at 39 k-points) on 16 vCPUs (AMD EPYC), summing to 37 s.", "Our DFT code, r²SCAN single point with band energies (20 atoms, 36 k-points, bands at 4 k-points): 14 s on 4 vCPUs (AMD EPYC).", "Our DFT code, HSE06 single point with band energies (20 atoms, 25 k-points, bands at 5 k-points): 3.6 min on 32 vCPUs (AMD EPYC).", "Our DFT code, r²SCAN DFPT permittivity and Born charges with their ground state (20 atoms, 16 k-points): 5.5 min on 16 vCPUs (AMD EPYC).", "Our DFT code, r²SCAN DFPT Γ-point phonons with their ground state (20 atoms, 16 k-points): 32 min on 16 vCPUs (AMD EPYC).", "pydefect, finite-size charge corrections, 12 runs: 2 to 3 s each on 4 vCPUs (Intel Xeon), summing to 29 s.", "Its runs, timed or not, include those on the perfect crystal, and the semilocal search for the defect's structures."]}}